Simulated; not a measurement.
{"formula": "Y3Ir2Pd", "space_group": "Cmmm", "property": "optical response and colour of a metal", "method": {"name": "r²SCAN", "program": "dft", "known_error": "In our tests on 21 metals, its reflectance near 633 nm missed the measured one by 4 percentage points in the median, but by 19 to 28 in copper, TiN and AuAl₂, and in an earlier test by 38 in VN."}, "notes": ["The spectrum is that of independent particles, without local fields or spin–orbit coupling. The free electrons' damping isn't calculated, but taken as 0.1 eV. The transitions between bands are smeared by 0.1 eV, and their lifetimes, which would smooth peaks and dips, are left out.", "A reflectance is a flat surface's at normal incidence, and the colour is that of its mirror reflection in daylight. They and ε are means over polarisations. The film is free-standing and has that mean ε, and the sunlight is AM1.5G. The sphere is far smaller than the wavelength, and a value for a range is a mean over photon energy.", "The lowest plasmon is taken as the first energy at which ε₁ rises through zero with an ε₂ under 2, or under 5 if that zero is sharp. The strongest peak of energy loss can lie far higher. Over 8 eV ε₁ often grazes zero, so the plasmon can be many eV wide, and another zero could have counted. Its energy hasn't been tested against measurement."], "values": {"unscreened_plasma_energy_of_free_electrons_eV": 5.06, "least_unscreened_plasma_energy_over_polarisations_eV": 3.93, "polarisation_of_plasmon_and_onset": "along a", "lowest_plasmon_eV": 10.98, "interband_onset_eV": null, "reflectance_percent": {"450 nm": 37, "550 nm": 48, "633 nm": 60, "650 nm": 62}, "permittivity_at_633_nm": {"ε1": -6.8, "ε2": 11}, "interband_ε2": {"0.5 eV": 73, "0.75 eV": 52, "1 eV": 31, "1.25 eV": 24, "1.5 eV": 19, "2 eV": 10, "3 eV": 8.3, "5 eV": 12}, "plasmonic_quality_−ε1/ε2_at_633_nm": 0.64, "colour_CIELAB": {"L*": 76, "a*": 6, "b*": 14, "C*": 15}, "sunlight_absorbed_by_an_opaque_piece_percent": 39, "daylight_through_a_10_nm_film_percent": 42, "width_of_hyperbolic_range_eV": 0.0, "absorption_of_a_small_sphere_in_water_um2_per_um3": {"400 to 700 nm": 25, "700 to 1350 nm": 5.4}, "mean_interband_ε2_from_800_to_2500_nm": 37}, "structure": {"cell": {"a": 4.926, "b": 14.773, "c": 3.357}, "sites": [["Y", "2a", 0, 0, 0], ["Y", "4i", 0, 0.3296, 0], ["Ir", "4j", 0, 0.1648, 0.5], ["Pd", "2c", 0.5, 0, 0.5]], "relaxed_in": "r²SCAN", "starting_structure": "a calculated one from the Alexandria database"}, "ground_state": {"method": "r²SCAN", "program": "dft", "energy_above_hull_meV_per_atom": 7, "magnetic_order": "none"}, "notes_on_the_results": {"notes": ["The free electrons' plasma energy is 5.06 eV (5.7 along a, 5.4 along b and 3.9 along c). The plasmon is given for light polarised along a, where the crystal conducts best. That polarisation's ε₁ first rises through zero at 2.57 eV, but with an ε₂ of 7.8 that is too damped to count as a plasmon. The lowest zero that is sharp, or has little loss, is the plasmon at 10.98 eV.", "Up to 8 eV, the mean ε₂ of the transitions between bands has a local peak of 12 at 4.9 eV. For light polarised along a, the ε₂ of the transitions between bands is already over 1 at 0.3 eV, the lowest energy that is looked at, so no onset is given. A clear window, in which it stays under 1 just above the plasmon, is looked for only where the plasmon lies under 5 eV.", "At 633 nm, depending on the polarisation, it reflects 60% along a, 62% along b and 58% along c, a contrast of 4 points.", "The absorption of a small sphere of it in water has no strong, clear peak between 0.5 and 5 eV. The sphere's plasmon needs ε₁ near −3.5 and a small ε₂.", "From 4.87 eV to 4.95 eV, ε₁ is negative for one polarisation and positive for another, and that is the widest of several such stretches. But to count as hyperbolic it has to be larger in size than ε₂ in both, and no such range is 0.05 eV wide. Within that stretch it comes nearest at 4.92 eV, where ε is 0.53 + 12i along a, 0.02 + 13i along b and −0.40 + 11i along c."]}, "run_times": {"this_property": ["r²SCAN single point with independent-particle optics (6 atoms, 486 k-points, 110 bands, k·p interpolation between the k-points): 2.5 min on 4 vCPUs (Intel Xeon)."]}}